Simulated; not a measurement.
{"formula": "WCrIr6", "space_group": "P-6m2", "property": "relaxed structure and formation energy", "method": {"name": "r²SCAN", "program": "dft", "known_error": "On magnetic metals in our tests, it missed measured formation enthalpies by 0.08 eV per atom and volumes by 2% on average. Its competing phases and elements may have used any of our builds. Put on one zero, their energies agreed within 0.13 meV per atom in nine of ten, but about one magnetic run in fifty ended in another state."}, "notes": ["A learned potential took the relaxation's first steps, and DFT finished it. No distortion of lower symmetry was looked for, except any that an order of spins or orbitals brings, so the crystal may be unstable against one.", "The values with spin–orbit coupling rest on a further run, with no atom moved and the spins started along c. All the others leave it out.", "The hull is built from a list of measured and predicted phases of these elements, in the same method. Most of those were relaxed by a learned potential and then loosely by DFT, which in a few left the potential's cell as it was.", "In our tests the cohesive energies of 22 transition metals missed by 0.4 eV per atom on average, and a compound carries its elements' errors in proportion.", "The states at the Fermi level are averaged over about 0.1 eV.", "A label such as Ir1 counts that element's sites, in the structure's order.", "The formation energy is relative to bcc W, antiferromagnetic bcc Cr and fcc Ir.", "Our list of phases has no other structure of this formula, so none was compared.", "r²SCAN puts the magnetic metals Cr, Fe and Co too low in energy beside many of their compounds, so one that has been made can seem unstable, most of all where that element is among its competing phases. In our tests, the formation energies of CoSb, Co₂P, Zr₂Co, HfCo₂, FeGe, FeSi and Cr₃Si lay about 0.1 to 0.2 eV per atom above measured ones, but those of Pt's alloys with Cr or Fe (CrPt₃, FePt, FePt₃ and Fe₃Pt) lay about as far below.", "r²SCAN can give a metal moments that are too large, or that the real one lacks, and can choose the wrong order."], "structure": {"cell": {"a": 5.468, "c": 4.367}, "sites": [["W", "1a", 0, 0, 0], ["Cr", "1d", "1/3", "2/3", 0.5], ["Ir", "3j", 0.499, 0.501, 0], ["Ir", "3k", 0.8322, 0.1678, 0.5]], "relaxed_in": "r²SCAN", "before_relaxation": {"source": "a calculated one from the Open Quantum Materials Database", "space_group": "P-6m2", "cell": {"a": 5.494, "c": 4.368}, "sites": [["W", "1a", 0, 0, 0], ["Cr", "1d", "1/3", "2/3", 0.5], ["Ir", "3j", 0.4968, 0.5032, 0], ["Ir", "3k", 0.832, 0.168, 0.5]]}}, "values": {"formation_energy_eV_per_atom": -0.29, "energy_above_hull_meV_per_atom": 18, "cohesive_energy_eV_per_atom": 7.06, "band_gap_eV": 0.0, "states_at_fermi_level_per_eV_per_atom": 0.61, "unenhanced_sommerfeld_coefficient_mJ_per_K2_per_mol_of_atoms": 1.43, "density_g_per_cm3": 20.4, "volume_Å3_per_atom": 14.13, "magnetic_order": "ferromagnetic", "kind_of_order_is_decided_in_this_method": true, "net_moment_μB_per_formula_unit": 1.37, "formation_energy_with_spin_orbit_eV_per_atom": -0.285, "band_gap_with_spin_orbit_eV": 0.0, "states_at_fermi_level_with_spin_orbit_per_eV_per_atom": 0.62, "dimensions_of_bonding": 3, "is_polar": false, "nearest_neighbours_Å": {"Cr–Ir": 2.69, "Ir–Ir": 2.69, "W–Ir": 2.7}, "neighbours": {"W": "12 Ir (6 at 2.70 and 6 at 2.73 Å) [anticuboctahedron]", "Cr": "12 Ir (6 at 2.69 and 6 at 2.73 Å) [anticuboctahedron]", "Ir1": "2 Cr at 2.69 Å, 8 Ir (4 at 2.69, 2 at 2.72 and 2 at 2.75 Å) and 2 W at 2.73 Å [anticuboctahedron]", "Ir2": "8 Ir (4 at 2.69, 2 at 2.72 and 2 at 2.75 Å), 2 W at 2.70 Å and 2 Cr at 2.73 Å [anticuboctahedron]"}, "shortest_distances_of_other_pairs_Å": {"W–Cr": 3.84}, "lowest_mixture_of_other_formulas": [{"formula": "CrIr3", "space_group": "Pm-3m", "share_of_atoms": 0.5, "formation_energy_eV_per_atom": -0.249, "structure_is_from": "the Materials Project"}, {"formula": "WIr3", "space_group": "P6_3/mmc", "share_of_atoms": 0.5, "formation_energy_eV_per_atom": -0.367, "structure_is_from": "the Materials Project"}], "energy_above_that_mixture_meV_per_atom": 18}, "run_times": {"relaxation_and_ground_state": ["The learned potential PET-OMat, first guess at the structure, which DFT may not use (8 atoms): 10 s on 4 vCPUs (AMD EPYC).", "r²SCAN single point, 10 runs: from 10 s (8 atoms, 441 k-points, light settings) to 41 s (16 atoms, 245 k-points, spin-polarised, light settings) on 4 vCPUs (AMD EPYC), summing to 3.9 min.", "r²SCAN single point, 5 runs (spin-polarised): from 29 s (16 atoms, 288 k-points, light settings) to 62 s (32 atoms, 243 k-points) on 16 vCPUs (AMD EPYC), summing to 3.1 min.", "r²SCAN relaxation, 7 runs (spin-polarised): from 12 s (8 atoms, 441 k-points, 5 steps) to 77 s (32 atoms, 243 k-points, 5 steps) on 16 vCPUs, summing to 4.2 min.", "r²SCAN single point with band energies (8 atoms, 972 k-points, bands at 166 k-points, spin-polarised): 20 s on 16 vCPUs (AMD EPYC).", "r²SCAN single point with density of states (8 atoms, 189 k-points, 1,512-point k-mesh for the density of states, spin-polarised): 24 s on 4 vCPUs (AMD EPYC).", "r²SCAN+SOC single point with density of states (8 atoms, 189 k-points, 1,512-point k-mesh for the density of states): 19 s on 16 vCPUs (AMD EPYC).", "Together these used 2.4 vCPU-hours."]}}